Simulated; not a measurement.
{"formula": "LaPd9In2", "space_group": "P4/mmm", "property": "optical response and colour of a metal", "method": {"name": "r²SCAN", "program": "dft", "known_error": "In our tests on 21 metals, its reflectance near 633 nm missed the measured one by 4 percentage points in the median, but by 19 to 28 in copper, TiN and AuAl₂, and in an earlier test by 38 in VN."}, "notes": ["The spectrum is that of independent particles, without local fields or spin–orbit coupling. The free electrons' damping isn't calculated, but taken as 0.1 eV. The transitions between bands are smeared by 0.1 eV, and their lifetimes, which would smooth peaks and dips, are left out.", "A reflectance is a flat surface's at normal incidence, and the colour is that of its mirror reflection in daylight. They and ε are means over polarisations. The film is free-standing and has that mean ε, and the sunlight is AM1.5G. The sphere is far smaller than the wavelength, and a value for a range is a mean over photon energy. The dip is the lowest clear local minimum from 390 to 750 nm, and its place is only rough.", "r²SCAN misplaces the f levels of La, so the transitions from or to them are unreliable.", "The lowest plasmon is taken as the first energy at which ε₁ rises through zero with an ε₂ under 2, or under 5 if that zero is sharp."], "values": {"unscreened_plasma_energy_of_free_electrons_eV": 3.35, "least_unscreened_plasma_energy_over_polarisations_eV": 2.61, "polarisation_of_plasmon_and_onset": "across c", "lowest_plasmon_eV": null, "interband_onset_eV": null, "reflectance_percent": {"450 nm": 53, "550 nm": 60, "633 nm": 55, "650 nm": 55}, "permittivity_at_633_nm": {"ε1": 1.8, "ε2": 23}, "dip_in_reflectance": {"wavelength_nm": 610, "reflectance_percent": 54}, "interband_ε2": {"0.5 eV": 42, "0.75 eV": 48, "1 eV": 41, "1.25 eV": 27, "1.5 eV": 25, "2 eV": 23, "3 eV": 12, "5 eV": 7.4}, "colour_CIELAB": {"L*": 81, "a*": -7, "b*": 4, "C*": 8}, "sunlight_absorbed_by_an_opaque_piece_percent": 42, "daylight_through_a_10_nm_film_percent": 18, "width_of_hyperbolic_range_eV": 0.0, "absorption_of_a_small_sphere_in_water_um2_per_um3": {"400 to 700 nm": 16, "700 to 1350 nm": 5.0}, "mean_interband_ε2_from_800_to_2500_nm": 38}, "structure": {"cell": {"a": 4.103, "c": 12.029}, "sites": [["La", "1a", 0, 0, 0], ["Pd", "1c", 0.5, 0.5, 0], ["Pd", "2e", 0, 0.5, 0.5], ["Pd", "2h", 0.5, 0.5, 0.3374], ["Pd", "4i", 0, 0.5, 0.1799], ["In", "2g", 0, 0, 0.3415]], "relaxed_in": "r²SCAN", "starting_structure": "a calculated one from the Alexandria database"}, "ground_state": {"method": "r²SCAN", "program": "dft", "energy_above_hull_meV_per_atom": 28, "magnetic_order": "none"}, "notes_on_the_results": {"notes": ["The free electrons' plasma energy is 3.35 eV (3.7 across c and 2.6 along c). The plasmon is given for light polarised across c, where the crystal conducts best. That polarisation's ε₁ first rises through zero at 0.53 eV, but with an ε₂ of 53 that is too damped to count as a plasmon. That polarisation has no plasmon up to 24 eV.", "Up to 8 eV, the mean ε₂ of the transitions between bands has a local peak of 49 at 0.7 eV. For light polarised across c, the ε₂ of the transitions between bands is already over 1 at 0.3 eV, the lowest energy that is looked at, so no onset is given.", "At 633 nm, depending on the polarisation, it reflects 53% across c and 58% along c, a contrast of 6 points by the unrounded values.", "The absorption of a small sphere of it in water has no strong, clear peak between 0.5 and 5 eV, but rises to 68 μm² per μm³ by 5 eV. The sphere's plasmon needs ε₁ near −3.5 and a small ε₂.", "From 0.68 eV to 1.08 eV, ε₁ is negative for one polarisation and positive for another, and that is the widest of several such stretches. But to count as hyperbolic it has to be larger in size than ε₂ in both, and no such range is 0.05 eV wide. Within that stretch it comes nearest at 1.02 eV, where ε is −4.7 + 35i across c and 8.1 + 54i along c."]}, "run_times": {"this_property": ["r²SCAN single point with independent-particle optics (12 atoms, 288 k-points, 219 bands, k·p interpolation between the k-points): 3.7 min on 4 vCPUs (AMD EPYC)."]}}